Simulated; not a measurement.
{"formula": "AgCuS", "space_group": "Pnma", "property": "point defect", "of": {"defect": "Co on Cu's site"}, "method": {"name": "HSE06 supercell at one k-point, with the atoms held where r²SCAN left them after a search in PBEsol, and corrected for its size", "program": "VASP 6.6.1, with our DFT code for the band gap and the permittivities, and pydefect 0.10.1 for the correction", "known_error": "Twelve levels of V to Ni in five semiconductors, none an oxide or halide, lay 0.2 eV too near the valence band on average and up to 0.75."}, "notes": ["Charges from +4 to −2 were calculated, in a supercell of 48 atoms whose images lie 10.3 Å apart. There, at one mean-value k-point, away from Γ, VASP relaxed 36 defect structures with PBEsol, and then, with r²SCAN, the best at each charge that the defect held. A relaxation stops, often at its first step in the second functional, once it is predicted to gain under 4 meV more in the first or 8 meV in the second, and that gain is counted. One that runs out of steps may have up to 50 meV left. The size correction (after Kumagai and Oba) uses a static permittivity of 12 to 22 by axis.", "VASP then ran HSE06 on four of the defect's structures and on the perfect cell, with the atoms held. Those are the states that were stable in r²SCAN or might become so, with any other spin that lay lowest in PBEsol but that neither of the two could hold, and the hybrid hasn't tested any other charge. The valence-band top is the perfect cell's highest level, moved by r²SCAN's step from its k-point to the true top, and the gap of 1.2 eV is HSE06's by our DFT code.", "Where Co has a partly filled d or f shell, its levels are less sure, since its structures and spins come from semilocal functionals, and a hybrid too can misplace such a shell.", "Only the nearest neighbours are listed, so longer bonds may be left out.", "The remaining notes are on the crystal's structure and ground state.", "A measured crystal that otherwise matches it is reported with a distortion to a lower symmetry, which the calculated one lacks.", "r²SCAN puts Cu's and Ag's filled d levels too high, so such a compound's gap is typically 0.6 to 1.1 eV too narrow, and can close."], "structure": {"cell": {"a": 8.156, "b": 3.98, "c": 6.577}, "sites": [["Ag", "4c", 0.0127, 0.25, 0.1787], ["Cu", "4c", 0.24, 0.25, 0.8015], ["S", "4c", 0.2268, 0.25, 0.4519]], "relaxed_in": "r²SCAN", "starting_structure": "a measured one from the Crystallography Open Database"}, "values": {"host_band_gap_eV": 1.22, "stable_charges": [1, 0], "transition_levels": [{"charges": "+1/0", "above_valence_band_eV": 0.21, "below_conduction_band_eV": 1.01}]}, "ground_state": {"method": "r²SCAN", "program": "our DFT code", "energy_above_hull_meV_per_atom": 17, "magnetic_order": "none"}, "notes_on_the_results": {"notes": ["As the Fermi level rises through the gap, the defect's charge goes from +1 to 0. (+1/0) lies 0.21 eV above the valence-band top and 1.01 eV below the conduction-band bottom. No negative state was found to be stable in the gap (though the crossing (0/−1) lies only 0.45 eV inside the conduction band).", "Counting from the valence-band top, the study from r²SCAN's energies, in the same gap, has (+1/0) at 0.41 eV.", "At a charge of +1, with three unpaired electrons and 85% of the atoms' spin on one Co, it has 3 S at 2.25 Å, where Cu had 3 S at 2.24 to 2.30 Å. At a charge of 0, with two unpaired electrons and 95% of the atoms' spin on one Co, it has 3 S at 2.21 to 2.35 Å, where Cu had 3 S at 2.24 to 2.30 Å.", "In HSE06 some of the charge is in a band at a charge of +2, so that state is left out.", "The remaining notes are on the crystal's structure and ground state.", "The crystal's relaxation began in space group Pmc2_1 with 12 atoms in the primitive cell, and ended within 0.03 Å of the higher symmetry of space group Pnma."]}, "run_times": {"this_property": ["Our DFT code, r²SCAN single point (12 atoms, 54 k-points): 10 s on 4 vCPUs (AMD EPYC).", "Our DFT code, HSE06 single point with band energies (12 atoms, 72 k-points, bands at 2 k-points): 2.3 min on 16 vCPUs (AMD EPYC).", "Our DFT code, r²SCAN single point with band energies (12 atoms, 108 k-points, bands at 4 k-points): 13 s on 4 vCPUs (AMD EPYC).", "Our DFT code, r²SCAN DFPT Γ-point phonons, permittivity and Born charges with their ground state (12 atoms, 200 k-points, further k-points of its own for the field's response): 2.1 min on 16 vCPUs (AMD EPYC).", "pydefect, finite-size charge corrections, 37 runs: 2 to 4 s each on 4 vCPUs (AMD EPYC), summing to 1.9 min.", "Its runs, timed or not, include those on the perfect crystal, and the semilocal search for the defect's structures."]}}